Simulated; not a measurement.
{"formula": "Y2Zr2O5S2", "space_group": "I4/mmm", "property": "band gap", "method": {"name": "HSE06, without phonons or spin–orbit coupling, but for the values that name the coupling", "program": "dft", "known_error": "In our tests on 150 semiconductors to which it gave 1 to 4 eV, HSE06 missed the measured gap by 0.3 eV on average, and was up to about 1 eV too narrow in ionic ones."}, "values": {"band_gap_eV": 3.38, "gap_type": "direct", "valence_top_at": "Γ", "conduction_bottom_at": "Γ", "least_direct_gap_eV": 3.38, "band_gap_with_spin_orbit_eV": 3.34}, "structure": {"cell": {"a": 3.922, "c": 23.821}, "sites": [["Y", "4e", 0, 0, 0.3272], ["Zr", "4e", 0, 0, 0.0824], ["O", "2a", 0, 0, 0], ["O", "8g", 0, 0.5, 0.1083], ["S", "4e", 0, 0, 0.2077]], "relaxed_in": "r²SCAN", "starting_structure": "a calculated one from the Alexandria database"}, "ground_state": {"method": "r²SCAN", "program": "dft", "energy_above_hull_meV_per_atom": 36, "band_gap_eV": 2.7, "magnetic_order": "none"}, "notes_on_the_results": {"notes": ["The gap with spin–orbit coupling is HSE06's, less the 0.04 eV that the coupling takes from the gap in r²SCAN on this structure."]}, "run_times": {"this_property": ["HSE06 single point with band energies (11 atoms, 49 k-points, bands at 1 k-point): 15 s on 16 vCPUs (AMD EPYC).", "r²SCAN+SOC single point with band energies (11 atoms, 49 k-points, with a search for the band edges over many further k-points): 17 s on 16 vCPUs (AMD EPYC).", "Together these used 8.5 vCPU-minutes.", "Of these, the runs added for a study of the band edges with spin–orbit coupling (methods run: r²SCAN+SOC) used 4.5 vCPU-minutes.", "A calculation may also rest on runs that weren't added for it."]}}